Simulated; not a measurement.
{"formula": "Pd2PtGa8", "space_group": "C2/m", "property": "Bader charges", "method": {"name": "r²SCAN, with Bader's analysis of the density", "program": "our DFT code", "known_error": "In our tests on over 100 crystals, our DFT code's and VASP's mean charges of an element differed by 0.01 e in the median, and by about 0.3 e at most, in perchlorates, where our DFT code's match a calculation with all the electrons."}, "notes": ["Sites are numbered by element in the order of the structure's list, and are given only where an element's atoms differ by 0.05 e or more.", "A Bader charge is not an oxidation state: in a salt it's usually smaller, and in an alloy it also counts how the atoms share the space.", "Our own script averages the atoms' charges, and gives any maximum of the density on a bond between two like atoms of a non-metal or metalloid to those atoms.", "Electrons between the atoms, as in an electride, count as an atom's unless the density has a maximum there.", "The values leave out spin–orbit coupling."], "values": {"mean_charges_e": {"Pd": -0.72, "Pt": -1.27, "Ga": 0.34}, "charges_of_unlike_sites_e": {"Ga1": 0.41, "Ga2": 0.24, "Ga3": 0.28, "Ga4": 0.42}, "mean_basin_volumes_Å3": {"Pd": 18.7, "Pt": 22.7, "Ga": 15.1}}, "structure": {"cell": {"a": 17.327, "b": 4.069, "c": 5.301, "beta": 104.46}, "sites": [["Pd", "4i", 0.312, 0, 0.3666], ["Pt", "2a", 0, 0, 0], ["Ga", "4i", 0.1144, 0, 0.7883], ["Ga", "4i", 0.1416, 0, 0.3165], ["Ga", "4i", 0.2856, 0, 0.8604], ["Ga", "4i", 0.4727, 0, 0.6943]], "relaxed_in": "r²SCAN", "starting_structure": "a calculated one from the Alexandria database"}, "ground_state": {"method": "r²SCAN", "program": "our DFT code", "energy_above_hull_meV_per_atom": 63, "magnetic_order": "none"}, "run_times": {"this_property": ["Our DFT code, r²SCAN single point with Bader charges (11 atoms, 480 k-points): 27 s on 16 vCPUs (Intel Xeon)."]}}